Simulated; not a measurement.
{"formula": "Ni2Se3O8", "space_group": "C2/c", "property": "magnetic ground state among collinear orders", "method": {"name": "r²SCAN+U (U = 2.4 eV on Ni)", "program": "dft", "known_error": "On oxides and halides with a U in our tests, it told rightly whether a magnet has a net moment or is an antiferromagnet in 158 of 184, missed measured ordered moments by 0.3 μB on average, and gave an order to 10 of 11 that really have none. Its competing phases and elements may have used any of our builds. Put on one zero, their energies agreed within 0.13 meV per atom in nine of ten, but about one magnetic run in fifty ended in another state."}, "notes": ["The moments are spins alone, and a site's is that within a sphere whose radius is about 0.4 of its atom's shortest bond.", "In our tests on oxides of divalent Mn or Ni, the gap in r²SCAN with a U was mostly too narrow, by up to 1.8 eV."], "caution": "Some of these results are doubtful; see the notes after them.", "structure": {"cell": {"a": 12.41, "b": 5.223, "c": 11.421, "beta": 100.78}, "sites": [["Ni", "8f", 0.2379, 0.156, 0.3588], ["Se", "4e", 0, 0.8681, 0.25], ["Se", "8f", 0.1463, 0.1379, 0.068], ["O", "8f", 0.0781, 0.066, 0.3454], ["O", "8f", 0.1115, 0.1485, 0.6326], ["O", "8f", 0.2034, 0.3111, 0.1915], ["O", "8f", 0.2374, 0.4941, 0.4649]], "relaxed_in": "r²SCAN+U (U = 2.4 eV on Ni)", "starting_structure": "a guess, made by putting other elements into another crystal's structure, and relaxing or resizing it with learned potentials"}, "values": {"magnetic_order": "antiferromagnetic", "kind_of_order_is_decided_in_this_method": true, "net_moment_μB_per_formula_unit": 0.0, "site_moments_μB": {"Ni": [1.7, -1.7]}, "list_of_orders": [{"order": "the ground state's order (spins opposed in all of the Ni–Ni pairs at 3.33 Å, all at 3.66 Å and none at 5.96 Å)", "energy_meV_per_magnetic_atom": -6.9}, {"order": "spins opposed in all of the Ni–Ni pairs at 3.33 Å, none at 3.66 Å and all at 5.96 Å", "energy_meV_per_magnetic_atom": -5.9}, {"order": "spins opposed in all of the Ni–Ni pairs at 3.33 Å, half at 3.66 Å and none at 5.96 Å", "energy_meV_per_magnetic_atom": -4.7}, {"order": "spins opposed in none of the Ni–Ni pairs at 3.33 Å, all at 3.66 Å and none at 5.96 Å", "energy_meV_per_magnetic_atom": -4.2}, {"order": "parallel spins", "energy_meV_per_magnetic_atom": 0}]}, "ground_state": {"method": "r²SCAN+U", "program": "dft", "energy_above_hull_meV_per_atom": 20}, "notes_on_the_results": {"notes": ["By their coarse meshes of k-points, the list's energies can be several meV off.", "Spins are opposed in all of the Ni–Ni pairs at 3.33 Å and in all at 3.66 Å. The spins form alternating (1 0 −2) layers, 2.8 Å apart.", "This is the lowest state found from 12 collinear starts. The list's distances and energies, per Ni, are from rougher runs with fewer k-points, on the structure relaxed from parallel spins. With the full k-points, and relaxed only where that promised a gain, this state lies 6.9 meV per Ni below parallel spins. Relaxing this order promised next to no gain, so its structure is the one to which the parallel start relaxed. The list leaves out further states, from −3.9 up."]}}